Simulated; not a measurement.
{"formula": "CsNaTiO3", "space_group": "Cmcm", "property": "point defect", "of": {"defect": "N on O's site", "site": ["O", "8e", 0.2885, 0, 0]}, "method": {"name": "HSE06 supercell at one k-point, with the atoms held where r²SCAN left them after a search in PBEsol, and corrected for its size", "program": "VASP 6.6.1, with our DFT code for the band gap and the permittivities, and pydefect 0.10.1 for the correction"}, "notes": ["The remaining notes are on the crystal's structure and ground state.", "In a wide-gap oxide of Ti, V, Nb, Ta, Mo or W, the gap in r²SCAN is typically 0 to 15% below the measured edge of absorption, by our tests."], "caution": "Some of these results are doubtful; see the notes after them.", "values": {"stable_charges": null, "transition_levels": null}, "structure": {"cell": {"a": 6.007, "b": 11.207, "c": 5.627}, "sites": [["Cs", "4c", 0, 0.2317, 0.25], ["Na", "4c", 0, 0.9265, 0.25], ["Ti", "4c", 0, 0.5484, 0.25], ["O", "4c", 0, 0.7045, 0.25], ["O", "8e", 0.2885, 0, 0]], "relaxed_in": "r²SCAN", "starting_structure": "a calculated one from the Materials Project"}, "ground_state": {"method": "r²SCAN", "program": "our DFT code", "energy_above_hull_meV_per_atom": 0, "magnetic_order": "none"}, "notes_on_the_results": {"notes": ["Charges from +3 to −1 were calculated, in a supercell of 72 atoms whose images lie 11.2 Å apart. There, at one mean-value k-point, away from Γ, VASP relaxed 15 defect structures with PBEsol, and then, with r²SCAN, the best at each charge that the defect held. A relaxation stops, often at its first step in the second functional, once it is predicted to gain under 4 meV more in the first or 8 meV in the second, and that gain is counted. One that runs out of steps may have up to 50 meV left. The size correction (after Kumagai and Oba) uses a static permittivity of 7.4 to 16.1 by axis. Of two sites it is on the one that is lowest at a charge of −1, by 0.46 eV in PBEsol. Its other charges were started only there, and on another site its levels may differ.", "VASP then ran HSE06 on five of the defect's structures and on the perfect cell, with the atoms held. Those are the states that were stable in r²SCAN or might become so, and the hybrid hasn't tested any other charge. The valence-band top is the perfect cell's highest level, moved by r²SCAN's step from its k-point to the true top, and the gap of 5.2 eV is HSE06's by our DFT code.", "Its levels in HSE06 aren't settled, since not every run finished soundly.", "Counting from the valence-band top, the study from r²SCAN's energies, in the same gap, has (+2/+1) at 1.22 eV; (+1/0) at 1.72 eV; (0/−1) at 2.23 eV.", "These further numbers aren't settled. By HSE06's own states, at +2, +1, 0 and −1, (+2/+1) lies 1.30 eV above the valence-band top, (+1/0) lies 2.06 eV above the valence-band top and (0/−1) lies 2.24 eV above the valence-band top."], "on_the_method": {"known_error": "Only two deep acceptors' levels were checked, which were 0.06 and 0.13 eV deeper than measured."}}, "run_times": {"this_property": ["Our DFT code, r²SCAN single point (12 atoms, 48 k-points): 11 s on 4 vCPUs (Intel Xeon).", "Our DFT code, HSE06 single point with band energies, 2 runs (12 atoms, 36 k-points, bands at 1 k-point): 20 s each on 16 vCPUs (AMD EPYC).", "Our DFT code, r²SCAN single point with band energies (12 atoms, 90 k-points, bands at 4 k-points): 15 s on 4 vCPUs (Intel Xeon).", "Our DFT code, r²SCAN DFPT Γ-point phonons, permittivity and Born charges with their ground state (12 atoms, 48 k-points, further k-points of its own for the field's response): 19 s on 16 vCPUs (AMD EPYC).", "pydefect, finite-size charge corrections, 19 runs: 1 to 3 s each on 4 vCPUs, summing to 41 s.", "Its runs, timed or not, include those on the perfect crystal, and the semilocal search for the defect's structures."]}}